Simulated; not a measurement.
{"formula": "Al2O3", "space_group": "Pm", "property": "spin–orbit splittings at the band edges", "method": {"name": "r²SCAN with spin–orbit coupling", "program": "dft", "known_error": "In our tests on 11 semiconductors with no atom heavier than tellurium, r²SCAN's split-off energies were typically 5% under the measured ones (in Carrier and Wei, arXiv:cond-mat/0403409), while its gaps are usually too narrow, and its spin splittings have had only one test against measurement (Sakano et al., arXiv:1205.3005)."}, "notes": ["The bands, and so the gap, were made self-consistent with spin–orbit coupling, with no atom moved.", "Coordinates of k are in the reciprocal axes of the conventional cell.", "The remaining notes are on the crystal's structure and ground state.", "The gap in r²SCAN is typically 20 to 30% too narrow, by our tests."], "structure": {"cell": {"a": 7.203, "b": 3.043, "c": 7.588, "beta": 90.66}, "sites": [["Al", "1a", 0, 0, 0], ["Al", "1a", 0.0011, 0, 0.3859], ["Al", "1a", 0.3799, 0, 0.1026], ["Al", "1a", 0.4267, 0, 0.5447], ["Al", "1b", 0.2023, 0.5, 0.7536], ["Al", "1b", 0.6871, 0.5, 0.2425], ["O", "1a", 0.1555, 0, 0.2026], ["O", "1a", 0.1674, 0, 0.5714], ["O", "1a", 0.2551, 0, 0.8905], ["O", "1a", 0.5385, 0, 0.345], ["O", "1a", 0.8093, 0, 0.1482], ["O", "1b", 0.4433, 0.5, 0.6536], ["O", "1b", 0.4964, 0.5, 0.0806], ["O", "1b", 0.8783, 0.5, 0.416], ["O", "1b", 0.9797, 0.5, 0.8769]], "relaxed_in": "r²SCAN", "starting_structure": "a calculated one from the Alexandria database"}, "values": {"r²SCAN_gap_without_the_coupling_eV": 5.21, "r²SCAN_gap_with_the_coupling_eV": 5.21, "valence_top_at": "near k = (0, 0.06, 0.5)", "conduction_bottom_at": "Γ", "valence_spin_splitting_meV": 1, "conduction_spin_splitting_meV": 0, "conduction_spin_splitting_coefficient_α_eV_Å": "under 0.05"}, "measured": ["Measured on Al2O3 (α, R-3c): band gap 8.7 eV (single crystal).", "Measured on Al2O3 (phase not stated): band gap 9.1 eV (single crystal, from linear temperature dependence to 0 K, VUV reflectance).", "Measured on Al2O3 (R-3c): band gap 8.8 eV."], "ground_state": {"method": "r²SCAN", "program": "dft", "energy_above_hull_meV_per_atom": 114, "magnetic_order": "none"}, "notes_on_the_results": {"notes": ["Without the coupling, neither edge is a threefold level that lies clear of the other bands, so no split-off energy is given.", "Spins at the valence edge: the band's two branches lie 1.2 meV apart. The edge lies 0.115 Å⁻¹ from the zone-boundary point k = (0, 0, 0.5), where time reversal makes them meet, and 1.8 meV higher than the band there. That is more than the splitting, so the edge has been moved by something else, and no linear coefficient describes it.", "Spins at the conduction edge: the band's two branches lie within 1 meV of each other. Near Γ they have no splitting that is linear in k, or one with a coefficient under 0.05 eV Å.", "The remaining notes are on the crystal's structure and ground state.", "The crystal lies 114 meV per atom above another structure of this formula, a measured one (COD 2300448) in space group R-3c."]}, "run_times": {"this_property": ["r²SCAN+SOC single point with band energies (15 atoms, 60 k-points, with a search for the band edges over many further k-points): 12 s on 16 vCPUs (AMD EPYC)."]}}